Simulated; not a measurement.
{"formula": "InMoOF2", "space_group": "P4/mmm", "property": "effective masses", "method": {"name": "r²SCAN+U without spin–orbit coupling or phonons, as the bare bands' conductivity masses, averaged over each edge's carriers at 300 K", "program": "The DFT code and BoltzTraP2 26.3.1", "known_error": "We have no test on magnets, whose masses depend strongly on the functional and the U."}, "notes": ["A carrier's mass is the harmonic mean over directions.", "The distance to the next band is the least at one k-point, among the states within 0.1 eV of the edge.", "Spin–orbit coupling on its heavy atoms can change the masses markedly.", "The moments are held in their order, which a real crystal may have lost at 300 K. Another order, even of nearly the same energy, can halve or double a heavy mass.", "These masses can depend strongly on the U, and with the same U two codes differed by a quarter in one of our tests. Real carriers in such a crystal may hop as small polarons, which are left out.", "The remaining notes are on the crystal's structure and ground state.", "The gap in r²SCAN+U may be too narrow, but a U on Mo or W can also open a gap in a crystal that is really a metal.", "r²SCAN+U can choose the wrong magnetic order, or give one to a crystal that really has none."], "caution": "The crystal's structure or ground state is in some doubt; see the notes after the results.", "values": {"electron_mass_mₑ": 0.38, "electron_masses_by_direction_mₑ": {"in the ab plane": 0.63, "along c": 0.21}, "electron_density_of_states_mass_mₑ": 0.43, "effective_density_of_conduction_states_at_300_K_per_cm3": 7.1e+18, "distance_to_the_next_conduction_band_of_its_spin_eV": 1.27, "hole_mass_mₑ": 1.2, "hole_masses_by_direction_mₑ": {"in the ab plane": 1.5, "along c": 0.96}, "hole_density_of_states_mass_mₑ": 3.8, "effective_density_of_valence_states_at_300_K_per_cm3": 1.8e+20, "distance_to_the_next_valence_band_of_its_spin_eV": 0.0}, "structure": {"cell": {"a": 4.263, "c": 4.103}, "sites": [["In", "1a", 0, 0, 0], ["Mo", "1d", 0.5, 0.5, 0.5], ["O", "1c", 0.5, 0.5, 0], ["F", "2e", 0, 0.5, 0.5]], "relaxed_in": "r²SCAN+U (U = 2.7 eV on Mo)", "starting_structure": "a calculated one from the Alexandria database"}, "ground_state": {"method": "r²SCAN+U", "program": "dft", "energy_above_hull_meV_per_atom": 251, "magnetic_order": "antiferromagnetic"}, "notes_on_the_results": {"notes": ["The magnetic cell is twice as large as the crystal's primitive cell. That folds the bands, so the next band can be the same one, brought from another wavevector.", "The remaining notes are on the crystal's structure and ground state.", "The lowest calculated mixture of competing phases rests on the fitted energy of Mo, with which that metal's compounds are usually off by 0.1 eV for each of its atoms, and seldom by over 0.3. Alloys and other metal-rich compounds of Mo are left out in r²SCAN+U, and one of them might lower the mixture."]}, "run_times": {"this_property": ["r²SCAN+U single point with band energies, 6 runs (10 atoms, 7×7×7 k-mesh, spin-polarised): from 8 s (bands at 40 k-points) to 19 s (bands at 320 k-points) on 16 vCPUs (AMD EPYC), summing to 86 s.", "r²SCAN+U single point with band energies (10 atoms, 7×7×7 k-mesh, bands at 1 k-point, spin-polarised): 13 s on 4 vCPUs (AMD EPYC).", "BoltzTraP2, band interpolation and Boltzmann transport (10 atoms, 6 bands, 609 irreducible k-points): 21 s on 4 vCPUs (AMD EPYC).", "Together these used 25 vCPU-minutes."]}}